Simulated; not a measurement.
{"fragment": "CH3CH", "formula": "C2H4", "covered_by": "C*, 15 in the cell, or 10.7 a nm²", "face": "Al₃Ti(110)", "about": "Part of a network of reactions for the thermal atomic layer deposition of Al3Ti on itself. The slab was cut from the crystal at rev-vdW-DF2's lattice (a = 3.833, c = 8.610 Å), and is 8.1 Å thick, with its lowest 57% of atoms held and Al outermost. In rev-vdW-DF2 it had the lowest surface energy of 23 endings of 9 low-index faces that aren't polar, each in its smallest cell, at chemical potentials midway between those of the film's equilibria with its two neighbouring solids. In rev-vdW-DF2's tests of this slab with Cl, CO and an adatom, a finer k-mesh than the energies' moved an energy of adsorption by up to 0.03 eV (1.9%), a wider cell (where the site was the same) by 0.007 eV (0.5%), and more held layers by 0.07 eV (4.5%), where the percentages are of those energies' mean size.", "method": "Plane-wave PAW DFT in our DFT code. rev-vdW-DF2 made the structures and vibrations, from starts that learned potentials proposed, and r²SCAN+rVV10, optB88-vdW and RPBE are single points on those structures. optB88-vdW is close kin to rev-vdW-DF2, so their agreement shows little. RPBE has no dispersion, so it binds large fragments too weakly, to the slab and to each other. A star marks what is adsorbed. Energies are electronic, with no zero-point energy unless they say so. PET-MAD ran with D3 dispersion. The slab is Al66Ti18, with its lowest 48 atoms held, in a cell of 1.40 nm² by 25 Å, with a dipole correction. Its k-mesh is 2×2 shifted for structures and 3×3 shifted for energies, which are extrapolated from a Gaussian smearing of 0.2 eV. Each energy had a search for lower electronic states. rev-vdW-DF2's also tested for a magnet, and the other methods have spin only where it found one. In a bond or a structure the slab's atoms are marked (s) and the layer's (l), and z is from the slab's highest atom under the layer alone. Atoms count as bonded within 1.22 times the sum of their covalent radii plus 0.1 Å, and hollows of different stacking aren't told apart. Wavenumbers are with the slab held still, so by the reduced mass the stretch of a bond to one of its atoms is too low, by up to about half where that atom is much the lighter. The layer is held still too, so the stretch of a heavy atom's bond to one of its light atoms can be several times too low. The layer's copies are spectators, and whatever the equation names is added to them. Every structure has that same count, which stay whole on the slab but are arranged anew, and its energy is taken against the layer alone, as its own search arranged it, which needn't be the lowest way. What is added can squeeze the spectators into the rest of a small cell, which can cost more than on a wide face at this coverage. Only a metal atom that is added, bare or in a complex, may bond to spectators, and not if one of its ligands is their like. Any other bond to one counts as another species, and so as another step. Whether such a layer would form, or last at a process's temperature, isn't tested here.", "the_layer_alone_in_rev-vdW-DF2": {"copies_by_their_bonds": {"C to 4 Al and 1 Ti": 6, "C to 3 Al and 1 Ti": 4, "C to 4 Al and 2 Ti": 3, "C to 5 Al and 1 Ti": 2}, "copies_under_a_slab_atom": 9, "it_rebuilds_the_face": "It moves atoms of the slab by up to about 1.7 Å."}, "known_errors": ["Against 9 binding energies of H, O and small molecules on Ru, Rh and Ir, derived from measurements, the mean absolute error was 0.33 eV (29% of the mean size) in rev-vdW-DF2, 0.49 (43%) in r²SCAN+rVV10, 0.33 (29%) in optB88-vdW and 0.29 (25%) in RPBE. In rev-vdW-DF2, all of them were too strong. RPBE's error is mostly that of NH₃ and two alkanes, which it binds too weakly or not at all. In rev-vdW-DF2, 7 differences between them of over 0.2 eV (0.61 on average) were 25% off, and 100% had the right sign. So rev-vdW-DF2 missed our pass mark (0.2 eV and 25%, with differences under 50% off and 85% right in sign). Trends between faces are barely tested. No measured case had a halogen, a precursor or a large ligand, or was on Mo or a compound.", "That check is of clean faces. Among spectators only two values were checked, water's binding among O on Ru and CO's barrier to burning among O on Rh (with 0.44 of a layer, against the measured 0.5), and the mean absolute error was 0.18 eV (20% of the mean size) in rev-vdW-DF2, 0.33 (37%) in r²SCAN+rVV10, 0.18 (21%) in optB88-vdW and 0.27 (30%) in RPBE. These are too few for a pass.", "A lower arrangement may exist. A fragment that is no step's reactant has seldom had such a start.", "Of 161 random states and tops on covered faces, a search twice as long from another seed found one lower by over 0.1 eV for 29 (18%), by 1.12 eV at most, and only a higher one for 25. It found one for 1 of the 2 that had none.", "In 14 random cases with no spin in the narrower cells, VASP's r²SCAN+rVV10 gave the saddles' heights over their two ends within 0.008 eV of this program's on average (1.0% of their mean size), and 0.04 eV at worst."], "search": "The learned potential PET-MAD relaxed 124 starts, and then 64 changes to the lowest. Some were set aside, as two spectators came within bonding distance (55 starts); it bonded to a spectator (4 starts); one of the slab's atoms left its site (2 starts). Another learned potential relaxed the lowest again. DFT relaxed 5 of the proposed structures.", "reaction": "2 CH4(g) → CH3CH* + 2 H2(g)", "its_energy_eV": {"covered": {"rev-vdW-DF2": 0.66, "r²SCAN+rVV10": 0.72, "optB88-vdW": 0.57, "RPBE": 1.13, "range": "0.56 eV, 73% of their mean size (0.15 eV without RPBE)", "signs": "agree"}, "clean": {"rev-vdW-DF2": 1.57, "r²SCAN+rVV10": 1.78, "optB88-vdW": 1.51, "RPBE": 2.25}}, "rise_from_the_clean_face_eV": {"rev-vdW-DF2": -0.91, "r²SCAN+rVV10": -1.05, "optB88-vdW": -0.95, "RPBE": -1.12, "range": "0.21 eV, 21% of their mean size (0.14 eV without RPBE)", "signs": "agree"}, "in_rev-vdW-DF2": {"bonded": "C to 2 Al", "bonded_on_the_clean_face": "C to 2 Al and 1 Ti; H to 1 Ti", "bonds_to_the_slab_Å": {"C1–Al(s)": [2.01, 2.02]}, "own_bonds_Å": {"C1–H2": 1.11, "C1–C3": 1.54, "C3–H4": 1.1, "C3–H5": 1.1, "C3–H6": 1.1}, "bader_charge_e": "not given, as its basins were doubtful", "work_function_eV": {"the_layer_alone": 4.12, "with_it": 4.2}, "wavenumbers_cm-1": "72 138 184 260 434 464 787 917 995 1019 1206 1358 1436 1445 2904 2908 2947 2958", "to_the_nearest_spectators_Å": ["C1–C(l) 3.00", "C1–C(l) 3.59", "C1–C(l) 3.63"], "structure_Å": "C1 0.00 0.00 1.23; H2 -0.19 -1.05 1.54; C3 0.20 0.89 2.47; H4 0.41 1.93 2.20; H5 -0.70 0.91 3.12; H6 1.04 0.55 3.10; Al(s) -1.40 0.52 -0.13; Al(s) 1.35 0.03 -0.25; C(l) 0.04 0.51 -1.73; C(l) -2.44 -0.83 -1.27; C(l) 2.69 1.75 -0.47"}, "doubts": ["Some of these results are doubtful; see the notes after them."], "notes_on_the_results": {"doubts": ["CH3CH*, with the layer, moves an atom of the slab by about 1.45 Å, so it doesn't simply lie on the face as that was cut."]}, "run_times": ["a search for a fragment's layers with the learned potential PET-MAD (108 atoms): 3,898 s on 16 vCPUs (AMD EPYC).", "anneals by molecular dynamics, and relaxations with a learned potential, and not DFT (99 atoms): 114 s on one shared H100.", "relaxations with a learned potential, and not DFT, 2 runs (99 to 105 atoms): 2 s each on one shared H100.", "rev-vdW-DF2 relaxation of a slab in our DFT code, 10 runs (99 to 105 atoms): 67 to 223 s each on 16 vCPUs (AMD EPYC, Intel Xeon).", "rev-vdW-DF2 single point on a slab in our DFT code, with a search for lower electronic states, 6 runs (99 to 105 atoms): 22 to 460 s each on 16 vCPUs (AMD EPYC, Intel Xeon).", "a search for a fragment's poses with the learned potential PET-MAD (90 atoms): 147 s on 16 vCPUs (AMD EPYC).", "a search for a fragment's poses among spectators with the learned potential PET-MAD (105 atoms): 693 s on 16 vCPUs (AMD EPYC).", "r²SCAN+rVV10 single point on a slab in our DFT code, with a search for lower electronic states, 3 runs (99 to 105 atoms): 140 to 268 s each on 16 vCPUs (AMD EPYC, Intel Xeon).", "optB88-vdW single point on a slab in our DFT code, with a search for lower electronic states, 3 runs (99 to 105 atoms): 38 to 124 s each on 16 vCPUs (AMD EPYC, Intel Xeon).", "RPBE single point on a slab in our DFT code, with a search for lower electronic states, 3 runs (99 to 105 atoms): 32 to 88 s each on 16 vCPUs (AMD EPYC, Intel Xeon).", "rev-vdW-DF2 force constants of an adsorbate by finite differences in our DFT code (105 atoms): 846 s on 16 vCPUs (Intel Xeon)."]}